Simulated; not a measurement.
{"material": "amorphous In₅₇Ga₃₃Zn₁₀ oxide", "nominal_atomic_percent": {"Ga": 13.47, "In": 23.27, "O": 59.18, "Zn": 4.08}, "how_its_cells_were_made": "The learned potential PET-MAD-S 1.6 cooled 6 melts of about 100 atoms (starting temperature 2900 to 3500 K) at 64 to 78 K/ps, with its pressure corrected to DFT's, to 45% of their starting temperature, and then to 300 K in a few ps. VASP, in r²SCAN+rVV10 without spin, then relaxed each glass's atoms and volume at 0 K. Springs kept the hot anions from pairing. So fast a quench leaves more disorder than a real glass has, and the composition may really crystallise or unmix.", "cell": "Number 1 of 6. One cell's values scatter about the glass's.", "atoms_in_the_cell": {"Ga": 13, "In": 23, "O": 58, "Zn": 4}, "structure": {"method": "A learned potential's quench, last relaxed in r²SCAN+rVV10 by our DFT code.", "cubic_cell_side_angstrom": 10.884, "positions_angstrom": {"Ga": [[10.31, 10.17, 3.57], [2.48, 6.25, 6.97], [9.72, 6.63, 4.14], [3.89, 6.23, 1.89], [0.33, 8.63, 6.24], [5.86, 4.21, 3.35], [7.47, 6.59, 10.44], [1.04, 2.61, 10.49], [7.09, 3.49, 6.34], [0.4, 2.26, 2.99], [8.6, 4.17, 3.6], [4.64, 1.6, 4.69], [6.93, 7.08, 2.61]], "In": [[5.41, 8.37, 5.45], [1.95, 7.92, 3.83], [8.65, 3.61, 0.69], [1.8, 0.67, 5.59], [3.85, 10.21, 2.77], [2.89, 3.2, 8.02], [1.02, 5.22, 1.91], [8.71, 7.43, 7.31], [3.93, 0.75, 10.17], [10.08, 7.86, 1.01], [2.15, 8.64, 0.29], [0.56, 10.38, 8.81], [7.37, 10.25, 3.08], [2.71, 4.16, 4.89], [5.96, 0.62, 7.5], [3.58, 9.41, 7.79], [9.63, 0.22, 0.8], [5.44, 6.03, 7.66], [0.07, 5.84, 9.51], [5.84, 3.54, 9.74], [5.47, 8.72, 10.61], [9.39, 1.05, 6.03], [8.98, 1.98, 8.71]], "O": [[0.74, 9.64, 4.69], [10.79, 9.67, 10.72], [4.79, 2.34, 0.53], [3.92, 7.4, 0.45], [1.74, 10.02, 6.99], [7.08, 4.39, 4.74], [9.62, 3.07, 2.55], [10.25, 8.85, 7.79], [1.0, 6.91, 0.35], [2.16, 1.57, 9.37], [1.51, 4.47, 6.69], [7.59, 2.42, 10.15], [9.28, 9.23, 2.32], [5.18, 10.15, 9.05], [3.08, 0.82, 3.96], [4.8, 1.99, 8.61], [6.67, 4.35, 7.86], [1.94, 6.69, 8.69], [1.46, 7.24, 5.78], [9.85, 4.92, 4.76], [7.0, 7.85, 0.94], [4.32, 3.25, 3.6], [6.73, 8.44, 3.79], [3.17, 2.26, 6.08], [0.11, 7.0, 2.87], [9.59, 7.88, 5.42], [7.1, 3.33, 2.33], [4.47, 10.24, 0.8], [3.97, 8.53, 3.99], [8.42, 6.04, 2.87], [8.8, 10.75, 4.5], [7.99, 0.47, 7.61], [10.18, 1.9, 10.49], [1.6, 2.35, 1.32], [6.09, 2.0, 5.82], [2.5, 9.8, 9.57], [8.88, 3.0, 6.73], [10.4, 4.73, 0.46], [9.2, 7.1, 10.18], [3.04, 4.84, 0.97], [3.94, 5.24, 6.19], [10.87, 0.56, 2.4], [1.4, 4.1, 9.47], [9.74, 5.7, 7.83], [7.63, 0.33, 1.26], [10.67, 1.09, 7.74], [5.63, 0.59, 3.29], [7.08, 4.91, 0.02], [0.17, 1.69, 4.85], [4.22, 4.72, 8.98], [2.02, 9.26, 2.21], [1.35, 3.79, 3.42], [6.27, 7.29, 9.25], [4.06, 7.59, 7.07], [2.69, 6.06, 3.26], [5.51, 5.89, 2.69], [4.82, 10.29, 6.23], [6.82, 7.22, 6.5]], "Zn": [[6.26, 1.65, 1.58], [2.9, 5.63, 10.05], [10.44, 4.43, 6.52], [3.36, 3.01, 1.72]]}}, "density": {"method": "The volume that VASP's r²SCAN+rVV10 gave after the learned potential's quench.", "known_error": "It was 4% from the measured density (root mean square) in 45 oxide glasses and dense films.", "g_per_cm3": 6.1}, "thermal_conductivity": {"method": "Calculated by the harmonic theory of Allen and Feldman, in r²SCAN+rVV10 without spin, by our plane-wave PAW DFT code. That relaxed the cell's atoms again at its volume, to 0.003 eV/Å, and found its force constants by perturbation theory, at 500 eV and Γ. They were interpolated to 4×4×4 wavevectors, with the long-ranged forces of the Born charges. A mode's diffusivity sums its couplings to the others by the heat flux, and we gave that sum's delta function a Gaussian's standard deviation of 1 meV, which is four spacings of the lower half of the modes. The modes have Bose–Einstein statistics, and the structure is frozen at every temperature. Anharmonicity, the long free paths of sound waves, any electrons' heat and a film's interfaces are left out.", "known_error": "It usually reads low, and it failed its check on films. For about 55 bulk oxide glasses at room temperature, it gave a median 0.8 of the measured value, and 0.65 to 1.1 for eight in ten. About a quarter of those were measured as diffusivities, which we multiplied by our own heat capacities. For 19 oxide and nitride films the median was 0.8 too, but that range was 0.5 to 1.6, and it predicted the changes between one laboratory's films no better than assuming none. In–Zn and In–Ga–Zn oxides read 0.45 to 0.75, and no oxide of Hf or Zr could be checked. Other temperatures are nearly unchecked, and the cold values can be much lower still, as Si₃N₄'s was at 100 K.", "at_300_k_w_per_m_k": 0.743, "along_x_y_and_z_at_300_k_w_per_m_k": [0.777, 0.686, 0.766], "by_temperature_w_per_m_k": {"100 K": 0.437, "150 K": 0.564, "200 K": 0.648, "250 K": 0.704, "300 K": 0.743, "400 K": 0.79, "500 K": 0.815, "600 K": 0.83}}, "dielectric_response": {"method": "Perturbation theory in r²SCAN+rVV10 by our DFT code, on a shifted 2×2×2 mesh, with the ions' part from the harmonic modes at Γ. One soft mode can dominate that part in a cell.", "known_error": "These weren't themselves checked against measurements. In 356 oxide cells both constants were a median 2% above those of a method in VASP, whose static constant erred by about 25% against measured oxides. That one was 1.6 to 1.8 times too high for five of nine films with much La or Zr, and only 0.4 to 0.6 of the four highest measured constants, those of Nb₂O₅, SrTa₂O₆, LaLuO₃ and a bismuth borate.", "electronic_dielectric_constant": 4.13, "static_dielectric_constant": 15.3, "mean_born_charges_e": {"Ga": 2.89, "In": 3.2, "O": -2.07, "Zn": 2.18}}, "run_times": ["r²SCAN+rVV10 relaxation, perturbation theory with a field and Allen–Feldman sums in our DFT code (98 atoms): 613 s on 16 vCPUs (AMD EPYC)."]}